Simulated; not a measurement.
{"formula": "Pd15AgSn4", "space_group": "P4/mmm", "property": "relaxed structure and formation energy", "method": {"name": "r²SCAN", "program": "dft", "known_error": "On alloys and other crystals with few anions or none in our tests, it missed measured formation enthalpies by 0.05 eV per atom and volumes by 1.5% on average. Its competing phases and elements may have used any of our builds. Put on one zero, their energies agreed within 0.13 meV per atom in nine of ten, but about one magnetic run in fifty ended in another state."}, "notes": ["A learned potential took the relaxation's first steps, and DFT finished it. No distortion of lower symmetry was looked for, except any that an order of spins or orbitals brings, so the crystal may be unstable against one.", "The values with spin–orbit coupling rest on a further run, with no atom moved. All the others leave it out.", "The hull is built from a list of measured and predicted phases of these elements, in the same method. Most of those were relaxed by a learned potential and then loosely by DFT, which in a few left the potential's cell as it was.", "In our tests the cohesive energies of 22 transition metals missed by 0.4 eV per atom on average, and a compound carries its elements' errors in proportion.", "The states at the Fermi level are averaged over about 0.1 eV.", "A label such as Pd1 counts that element's sites, in the structure's order.", "The formation energy is relative to fcc Pd (ferromagnetic in r²SCAN, unlike the real metal; the moments lower that metal by about 10 meV per Pd atom), fcc Ag and grey Sn.", "Our list of phases has no other structure of this formula, so none was compared.", "r²SCAN puts grey tin, the reference for Sn, about 0.1 eV per atom too far below white tin, the metal (against the real difference in Mehl et al., arXiv:2010.07168). So a metal's formation energy can be about 0.1 eV too high for each Sn atom, as our fit to measured intermetallics also finds, with a wide scatter. That changes its energy above the hull only where elemental Sn is a competing phase."], "structure": {"cell": {"a": 4.005, "c": 19.849}, "sites": [["Pd", "1a", 0, 0, 0], ["Pd", "2e", 0, 0.5, 0.5], ["Pd", "2g", 0, 0, 0.1998], ["Pd", "2g", 0, 0, 0.3995], ["Pd", "4i", 0, 0.5, 0.0998], ["Pd", "4i", 0, 0.5, 0.2988], ["Ag", "1c", 0.5, 0.5, 0], ["Sn", "2h", 0.5, 0.5, 0.1963], ["Sn", "2h", 0.5, 0.5, 0.399]], "relaxed_in": "r²SCAN", "before_relaxation": {"source": "a calculated one from the Alexandria database", "space_group": "P4/mmm", "cell": {"a": 4.043, "c": 20.056}, "sites": [["Pd", "1a", 0, 0, 0], ["Pd", "2e", 0, 0.5, 0.5], ["Pd", "2g", 0, 0, 0.2003], ["Pd", "2g", 0, 0, 0.3998], ["Pd", "4i", 0, 0.5, 0.0999], ["Pd", "4i", 0, 0.5, 0.2991], ["Ag", "1c", 0.5, 0.5, 0], ["Sn", "2h", 0.5, 0.5, 0.1964], ["Sn", "2h", 0.5, 0.5, 0.3991]]}}, "values": {"formation_energy_eV_per_atom": -0.395, "energy_above_hull_meV_per_atom": 19, "cohesive_energy_eV_per_atom": 4.27, "band_gap_eV": 0.0, "states_at_fermi_level_per_eV_per_atom": 0.59, "unenhanced_sommerfeld_coefficient_mJ_per_K2_per_mol_of_atoms": 1.39, "density_g_per_cm3": 11.37, "volume_Å3_per_atom": 15.92, "magnetic_order": "none", "formation_energy_with_spin_orbit_eV_per_atom": -0.39, "band_gap_with_spin_orbit_eV": 0.0, "states_at_fermi_level_with_spin_orbit_per_eV_per_atom": 0.59, "dimensions_of_bonding": 3, "is_polar": false, "nearest_neighbours_Å": {"Pd–Sn": 2.77, "Pd–Pd": 2.81, "Pd–Ag": 2.82}, "neighbours": {"Pd1": "8 Pd at 2.82 Å and 4 Ag at 2.83 Å [cuboctahedron]", "Pd2, Pd3, Pd4 and Pd6": "8 Pd at 2.81 to 2.83 Å and 4 Sn at 2.82 to 2.85 Å [cuboctahedron]", "Pd5": "2 Sn at 2.77 Å, 8 Pd (4 at 2.82 and 4 at 2.83 Å) and 2 Ag at 2.82 Å [cuboctahedron]", "Ag": "12 Pd (8 at 2.82 and 4 at 2.83 Å) [cuboctahedron]", "Sn1 and Sn2": "12 Pd at 2.77 to 2.85 Å [cuboctahedron]"}, "shortest_distances_of_other_pairs_Å": {"Ag–Sn": 3.9}, "lowest_mixture_of_other_formulas": [{"formula": "Pd3Sn", "space_group": "Pm-3m", "share_of_atoms": 0.6, "formation_energy_eV_per_atom": -0.5, "structure_is_from": "the Materials Project"}, {"formula": "Pd5Sn", "space_group": "Cmme", "share_of_atoms": 0.3, "formation_energy_eV_per_atom": -0.353, "structure_is_by_analogy": true}, {"formula": "PdAg", "space_group": "R-3m", "share_of_atoms": 0.1, "formation_energy_eV_per_atom": -0.076, "structure_is_from": "the Materials Project"}], "energy_above_that_mixture_meV_per_atom": 19}, "notes_on_the_results": {"notes": ["The relaxed crystal is itself among the listed phases, one from Alexandria.", "No lower state came from starting with parallel or opposed spins."]}, "run_times": {"relaxation_and_ground_state": ["The learned potential PET-MAD, first guess at the structure, which DFT may not use (20 atoms): 10 s on 4 vCPUs (Intel Xeon).", "r²SCAN single point, 12 runs: from 15 s (20 atoms, 162 k-points, light settings) to 3.2 min (40 atoms, 81 k-points, spin-polarised, light settings) on 4 vCPUs, summing to 11 min.", "r²SCAN relaxation (20 atoms, 128 k-points, 4 steps): 26 s on 4 vCPUs (AMD EPYC 9R45).", "r²SCAN single point with band energies (20 atoms, 144 k-points, bands at 96 k-points): 52 s on 4 vCPUs (AMD EPYC 9R45).", "r²SCAN single point with density of states (20 atoms, 50 k-points, 400-point k-mesh for the density of states): 47 s on 4 vCPUs (Intel Xeon Platinum 8259CL).", "r²SCAN+SOC single point with density of states (20 atoms, 50 k-points, 400-point k-mesh for the density of states): 4 s on one H100 GPU.", "Together these used 53 vCPU-minutes and 4 s of an H100."]}}